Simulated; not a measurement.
{"formula": "Ca2RhAu3Ga4", "space_group": "P-4m2", "property": "plasma frequency and Fermi velocity", "method": {"name": "r²SCAN", "program": "The DFT code and BoltzTraP2 26.3.1", "known_error": "In our tests on 28 metals, its plasma frequencies missed the measured ones by 13% in the median and were mostly too high, most of all in the magnets Fe and FeSn, at 1.7 and 2.6 times the measured."}, "notes": ["BoltzTraP2 interpolated the bands from 693 irreducible k-points. The sums over the Fermi surface are at 300 K, without spin–orbit coupling. The plasma frequency is Drude's, unscreened. All electrons are taken to have one mean free path λ, which isn't calculated. Correlations that make electrons heavier are left out."], "values": {"plasma_frequency_eV": 4.57, "rms_fermi_velocity_1e5_m_per_s": 6.73, "resistivity_times_mean_free_path_1e-16_ohm_m2": 16.7, "lowest_plasma_frequency_eV": 2.96, "highest_plasma_frequency_eV": 5.19, "resistivity_times_mean_free_path_along_best_axis_1e-16_ohm_m2": 13.0, "resistivity_times_mean_free_path_along_worst_axis_1e-16_ohm_m2": 38.0}, "structure": {"cell": {"a": 4.16, "c": 11.185}, "sites": [["Ca", "2g", 0, 0.5, 0.2489], ["Rh", "1a", 0, 0, 0], ["Au", "1b", 0.5, 0.5, 0], ["Au", "2g", 0, 0.5, 0.6444], ["Ga", "1c", 0.5, 0.5, 0.5], ["Ga", "1d", 0, 0, 0.5], ["Ga", "2g", 0, 0.5, 0.8709]], "relaxed_in": "r²SCAN", "starting_structure": "a calculated one from the Alexandria database"}, "ground_state": {"method": "r²SCAN", "program": "dft", "energy_above_hull_meV_per_atom": 32, "magnetic_order": "none"}, "notes_on_the_results": {"notes": ["The plasma frequency is 5.19 eV in the ab plane and 2.96 along c, with a root mean square of 4.57. On their own k-mesh, these sums have 0.34 states per eV and atom at the Fermi level.", "The resistivity times λ is 13.0 × 10⁻¹⁶ Ω m² in the ab plane and 38.0 along c, with a harmonic mean of 16.7."]}, "run_times": {"this_property": ["r²SCAN single point with band energies (10 atoms, 256 k-points, bands at 50 k-points): 33 s on 4 vCPUs (Intel Xeon).", "r²SCAN single point with band energies, 6 runs (10 atoms, 256 k-points): from 17 s (bands at 115 k-points) to 38 s (bands at 693 k-points) on 16 vCPUs, summing to 2.9 min.", "BoltzTraP2, band interpolation and Boltzmann transport, 4 runs (10 atoms, 9 bands): from 6 s (50 irreducible k-points) to 12 s (693 irreducible k-points) on 4 vCPUs (AMD EPYC), summing to 36 s.", "Together these used 50 vCPU-minutes."]}}